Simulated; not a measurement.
{"formula": "CuMn3O8", "space_group": "R-3m", "property": "band gap", "method": {"name": "HSE06, without phonons or spin–orbit coupling", "program": "The DFT code, with its own PAW data", "known_error": "In our tests on 44 magnetic insulators of 3d metals, HSE06 missed the measured gap, mostly an edge of absorption, by 0.7 eV on average, and was usually too wide."}, "notes": ["HSE06 can hold up moments and open a false gap in a compound that is really a metal, as many with one d electron or a mixed valence are.", "The remaining notes are on the crystal's structure and ground state.", "r²SCAN binds monovalent Cu in oxides too weakly against divalent Cu and the metal, by about 0.1 eV for each Cu atom in our test against measurement. So it makes Cu₂O unstable against CuO and Cu, though the real one is stable.", "r²SCAN+U+rVV10 can choose the wrong magnetic order, or give one to a crystal that really has none."], "caution": "The crystal's structure or ground state is in some doubt; see the notes after the results.", "values": {"band_gap_eV": 0.61, "gap_type": null, "least_direct_gap_eV": null, "sizes_of_the_largest_moments_within_atomic_spheres_μB": {"Mn": 2.82, "Cu": 0.57, "O": 0.21}}, "structure": {"cell": {"a": 5.726, "c": 13.124}, "sites": [["Cu", "3a", 0, 0, 0], ["Mn", "9e", 0.5, 0, 0], ["O", "6c", 0, 0, 0.261], ["O", "18h", 0.1648, 0.8352, 0.5944]], "relaxed_in": "r²SCAN+U+rVV10 (U = 1.7 eV on Mn)", "starting_structure": "a calculated one from the Alexandria database"}, "ground_state": {"method": "r²SCAN+U+rVV10", "program": "dft", "energy_above_hull_meV_per_atom": 149, "band_gap_eV": 0.0, "magnetic_order": "ferrimagnetic", "kind_of_order_is_decided_in_this_method": false}, "notes_on_the_results": {"notes": ["By itself the majority spin has a gap of 1.49 eV, and the minority spin one of 0.61.", "The band edges were sought over the whole zone, but the least direct gap wasn't.", "HSE06's state is the lowest that the DFT code found in a search among other orbitals, spin states and valences, in the ground state's cell and magnetic order.", "It lies 6.8 meV per atom below the state that HSE06 reaches without a search, which has no gap.", "That search began from the moments of a lower state that a first one had met.", "Its electrons have less symmetry than the structure, which wasn't relaxed in that state.", "A distortion would probably widen the gap.", "The search can miss a lower state, and doesn't try orders of the charges or orbitals that need a larger cell.", "The gap is from a k-mesh of 125 points, and changes by under 1% on one of 343.", "The structure was relaxed as a metal's, since r²SCAN+U+rVV10 leaves it no gap.", "The remaining notes are on the crystal's structure and ground state.", "The magnetic order is undecided, since the lowest states are too close to rank with confidence.", "The crystal comes out as a metal with its U, which suits insulators: a U favours moments, and an order of charges or orbitals that would open a gap can be missed."]}, "run_times": {"this_property": ["HSE06 single point (12 atoms, 5×5×5 k-mesh, spin-polarised): 31 s on 16 vCPUs (Intel Xeon).", "HSE06 first search for a lower state of the electrons (12 atoms, 5×5×5 k-mesh, spin-polarised): 28 min on 16 vCPUs (Intel Xeon).", "HSE06 single point from a lower state's moments (12 atoms, 5×5×5 k-mesh, spin-polarised): 3.9 min on 16 vCPUs (Intel Xeon).", "HSE06 search for a lower state of the electrons (12 atoms, 5×5×5 k-mesh, spin-polarised): 8.1 min on 16 vCPUs (Intel Xeon).", "HSE06 single point with a search for the band edges (12 atoms, 5×5×5 k-mesh, spin-polarised): 64 s on 16 vCPUs (Intel Xeon).", "HSE06 single point with a search for the band edges, on a denser k-mesh (12 atoms, 7×7×7 k-mesh, spin-polarised): 3.1 min on 16 vCPUs (Intel Xeon).", "Together these used 12 vCPU-hours."]}}